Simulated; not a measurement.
{"formula": "FeIr4Al3", "space_group": "P4/mmm", "property": "magnetic moments under pressure", "method": {"name": "r²SCAN, from cells of slightly less and more volume with the shape and atoms relaxed, at 0 K", "program": "dft", "known_error": "In our tests of r²SCAN on three strongly magnetic metals, the net moment's fall with pressure was within 12% of the measured one in two of them, but three times too small in YFe₂, and in 29 crystals whose d ln m/d ln V was 1 or more, another meta-GGA found no magnetic order in half, and typically differed by a factor of two in the rest."}, "notes": ["The values leave out spin–orbit coupling.", "The remaining notes are on the crystal's structure and ground state.", "r²SCAN puts the magnetic metals Cr, Fe and Co too low in energy beside many of their compounds, so one that has been made can seem unstable, most of all where that element is among its competing phases.", "r²SCAN can give a metal moments that are too large, or that the real one lacks, and can choose the wrong order."], "caution": "The crystal's structure or ground state is in some doubt; see the notes after the results.", "values": {"log_moment_slope_with_log_volume": 0.4, "hydrostatic_bulk_modulus_GPa": 251}, "structure": {"cell": {"a": 4.246, "c": 5.977}, "sites": [["Fe", "1a", 0, 0, 0], ["Ir", "4i", 0, 0.5, 0.2511], ["Al", "1b", 0, 0, 0.5], ["Al", "1c", 0.5, 0.5, 0], ["Al", "1d", 0.5, 0.5, 0.5]], "relaxed_in": "r²SCAN", "starting_structure": "a calculated one from the Alexandria database"}, "ground_state": {"method": "r²SCAN", "program": "dft", "energy_above_hull_meV_per_atom": 12, "magnetic_order": "ferromagnetic", "kind_of_order_is_decided_in_this_method": false}, "notes_on_the_results": {"notes": ["With 2% less and more volume (steps of 0.02 in ln V), and the shape and atoms relaxed, in the same magnetic order, the pressure changes by +5.26 and −4.79 GPa, which is a bulk modulus of 251 GPa. Each 1% of volume changes a by 0.34% and c by 0.31%.", "The integral of the spin density's size, which is 0.62 μB per atom, changes by −0.76% when squeezed and by +0.84% when stretched, so d ln m/d ln V is 0.40. The net moment changes by −0.022 and +0.025 μB per formula unit.", "The remaining notes are on the crystal's structure and ground state.", "Another structure of this formula, one from our own calculations in space group Im-3m, lies 12 meV per atom below the crystal.", "The magnetic order is undecided, since the lowest states are too close to rank with confidence."]}, "run_times": {"this_property": ["r²SCAN relaxation in a fixed cell, 7 runs (8 atoms, 768 k-points, spin-polarised): from 10 s (2 steps) to 16 s (3 steps) on 16 vCPUs (AMD EPYC), summing to 88 s."]}}